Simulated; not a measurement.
{"formula": "Sr5Te4Se", "space_group": "I4/mmm", "property": "orbital make-up of the electronic states", "method": {"name": "r²SCAN+rVV10, with Löwdin's projections of the states", "program": "our DFT code", "known_error": "In our tests on 61 crystals, our DFT code and VASP agreed within 0.05 eV on a centre and 1 point on a share nine times in ten, but another choice of orbitals often changes a share by 10 to 60% of itself, and typically moves a centre by 0.1 eV, or by 0.3 for an early metal's d and 0.7 for a metal's p."}, "notes": ["Our DFT code projects the states on free atoms' orbitals, made orthogonal by Löwdin's method, and our own script averages over energy, so counts and shares are approximate.", "A shell's centre is the mean energy of the middle 80% of its filled states, over all its element's atoms, and its marks are the means around their 10% and 90% points. Its count includes its share of the bonds, so a formally empty shell has one too.", "Energies are from the valence-band top, and states are counted down to −17 eV. A shell may have gaps between its marks, so its centre is a mean and needn't be a level. Weight in a distant band can pull a mark far out, and the centre too.", "The shares of the highest filled and the lowest empty state are means over any states that are degenerate with them. Those within 0.3 eV can differ, since a flatter band nearby can outweigh that state.", "The rest of the states lies in shells that aren't named, such as most elements' outer s, or in no orbital, as between the atoms. Most metals' empty p shells aren't projected on, so their neighbours' counts and shares take in part of that weight.", "The empty d shell of Sr is projected on for the shares, and not for the counts.", "The d shell of Sr is wide enough to take in part of the neighbours' states, so its weight in the filled states can be too high.", "These states are calculated without spin–orbit coupling, which would split Se 4p and Te 5p.", "The remaining notes are on the crystal's structure and ground state.", "The gap in r²SCAN+rVV10 is typically 20 to 30% too narrow, by our tests.", "With spin–orbit coupling a gap in r²SCAN+rVV10 is usually too narrow, so it needn't be nearer the real one than the gap without."], "structure": {"cell": {"a": 4.664, "c": 32.897}, "sites": [["Sr", "2a", 0, 0, 0], ["Sr", "4e", 0, 0, 0.2], ["Sr", "4e", 0, 0, 0.4043], ["Te", "4e", 0, 0, 0.099], ["Te", "4e", 0, 0, 0.3016], ["Se", "2b", 0, 0, 0.5]], "relaxed_in": "r²SCAN+rVV10", "starting_structure": "a calculated one from the Alexandria database"}, "values": {"filled_shells": {"Te 5s": {"electrons_per_atom": 1.8, "centre_eV": -9.74, "lower_mark_eV": -10.0, "upper_mark_eV": -9.6}, "Te 5p": {"electrons_per_atom": 5.4, "centre_eV": -1.31, "lower_mark_eV": -2.3, "upper_mark_eV": -0.7}, "Se 4p": {"electrons_per_atom": 5.4, "centre_eV": -1.48, "lower_mark_eV": -2.3, "upper_mark_eV": -0.9}}, "shares_within_0.3_eV_of_the_valence_band_top_percent": {"Te 5p": 86, "Sr 4d": 6, "Se 4p": 6, "the rest": 1}, "shares_within_0.3_eV_of_the_conduction_band_bottom_percent": {"Sr 4d": 95, "Te 5p": 2, "the rest": 3}, "shares_of_the_highest_filled_state_percent": {"Te 5p": 94, "Se 4p": 4, "Sr 4d": 1, "the rest": 1}, "shares_of_the_lowest_empty_state_percent": {"Sr 4d": 97, "the rest": 3}}, "ground_state": {"method": "r²SCAN+rVV10", "program": "our DFT code", "energy_above_hull_meV_per_atom": 19, "magnetic_order": "none"}, "run_times": {"this_property": ["Our DFT code, r²SCAN+rVV10 single point with density of states, 2 runs (10 atoms, 6×6×6 k-mesh, 12×12×12 k-mesh for the density of states): 32 to 36 s each on 16 vCPUs (AMD EPYC).", "Of these, the runs added for the analysis of the shells (methods run: r²SCAN+rVV10) used 8.5 vCPU-minutes.", "Of these, the runs added for the analysis of the band edges (methods run: r²SCAN+rVV10) used 9.6 vCPU-minutes.", "A calculation may also rest on runs that weren't added for it."]}}